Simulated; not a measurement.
{"material": "amorphous SiO₂/largely crystalline HfO₂ with an oxide layer of 75% Sn and 25% Ge", "family": "dipole layers between amorphous silica and largely crystalline hafnia", "design": {"dopant": "Sn", "codopant": "Ge", "share": 25}, "added_cations_1e14_per_cm2": {"Ge": 1.81, "Sn": 5.44}, "method": "Learned potentials made this structure. NEP89 quenched the two films, and PET-MAD relaxed them, and then, with every mass set to 25 u, melted the middle of the stack at 5000 K, held it at 3200 K for 4.5 ps, cooled it to 1400 K in 9 ps and then to 100 K, and relaxed it. r²SCAN at 500 eV (PAW, Γ point, dipole correction) then relaxed it for up to 12 steps, towards 0.12 eV/Å. Atoms tagged 0 stayed where the potentials put them, and those tagged 2 moved as one body. The undoped stacks' and crystalline oxides' values were calculated beforehand in the DFT code, with the same PAW files. A threshold shift is the vacuum step of a blank, which is the same stack with a layer of HfO₂, less this stack's.", "check_against_measurements": "This method missed its check: for six elements, differences between mean shifts were 0.32 V off, where 0.25 was allowed and predicting no change gives 0.44. That supports a large change's direction, and not its size. The other quantities are unchecked. No measured shift was compared for Ge. No measured shift was compared for Sn.", "limits": "There is no silicon channel, gate metal or fixed charge, and the layer was put at the interface by hand. The potentials have no explicit long-range electrostatics. PET-MAD's energies favour large dipoles more than r²SCAN's do, so it probably exaggerates differences between layers. The slab's free faces can set its gap. The melt's height is fixed by an assumed volume for each oxide, which the added thickness mostly repeats.", "note": "This is one small glass. Its step scatters from glass to glass by 0.6 to 1.2 V, depending on the layer, so only the mean of many is a prediction. A state's shares are as the DFT code divides it among the atoms, and another division would give other shares.", "zero_of_the_shifts": "The blank only adds HfO₂ to HfO₂, which should shift nothing, yet its vacuum step lies 0.26 ± 0.05 V from that of the stack with no layer, for an unknown cause. So the zero of these shifts is unsure by about that much, and those from the blank were mostly more negative than the measured ones.", "threshold_shift_of_all_cells_V": {"mean": 0.03, "standard_error": 0.074, "cells": 123, "mean_from_the_stack_with_no_layer": 0.295}, "r2SCAN": {"vacuum_step_hafnia_less_silica_eV": -0.814, "slab_gap_eV": 2.471, "highest_filled_state_shares": {"O": 0.95, "Si": 0.0, "Hf": 0.05, "Ge": 0.0, "Sn": 0.0}, "lowest_empty_state_shares": {"O": 0.57, "Si": 0.01, "Hf": 0.05, "Ge": 0.0, "Sn": 0.36}, "threshold_shift_V": -0.686, "largest_force_left_eV_per_angstrom": 0.093, "dopants": {"Ge": {"effective_coordination_number": 3.94, "oxygen_bond_angstrom": 1.752, "share_of_its_oxygens_on_Si": 0.43, "share_of_its_oxygens_on_Hf": 0.43}, "Sn": {"effective_coordination_number": 4.82, "oxygen_bond_angstrom": 2.032, "share_of_its_oxygens_on_Si": 0.35, "share_of_its_oxygens_on_Hf": 0.73}}, "Si_O_Si_bridges": 42, "oxygens_on_one_Si": 13, "O_O_bonds": 0}, "structure_from_the_learned_potentials": {"cell_angstrom": [10.5, 10.5, 29.0], "elements": "O Si O O O O Si O O O Si O O O Si O O Si O Si O Si O O O Si O Si Si O Si Si O O O O Si O O O O O Si O O O O O Si Si Si Si O O O O O O O O Si O O Si Si Si O O Si O Si O O Hf O Hf Hf Hf Hf O Hf O Hf Hf O O Hf O Hf O Hf O Hf O O Hf O O O Hf O Hf O O O O O O O O O O Hf O O O O O O O O O O O Hf Hf Hf O Hf O O Hf O O O O Hf O Hf O Hf O O O Ge Sn O O Ge Sn O O Sn O O O O Sn O Sn O O O Sn O O O O", "tags": "010100001001101001000101011101000010001111011110110101011011111010010011112211221221121212112222111112212221122121222111122212211112121112222121111111111111111111111111", "positions_angstrom": [[2.121, 7.28, 5.125], [6.216, 9.308, 9.701], [10.264, 1.556, 7.86], [5.284, 7.13, 12.823], [2.691, 8.242, 7.614], [8.355, 8.876, 6.679], [4.831, 10.38, 6.008], [0.05, 10.174, 5.899], [7.78, 2.088, 11.6], [6.27, 8.581, 8.247], [0.687, 0.964, 6.636], [2.019, 9.418, 10.86], [1.263, 2.493, 9.973], [10.127, 7.461, 5.496], [0.921, 8.833, 11.909], [0.096, 8.623, 7.912], [5.405, 4.219, 6.274], [6.12, 4.659, 9.624], [1.073, 3.748, 7.464], [0.381, 2.865, 8.619], [3.674, 9.359, 5.43], [8.709, 2.983, 12.62], [3.021, 3.514, 5.602], [7.43, 8.578, 10.494], [0.8, 4.905, 5.141], [2.839, 7.838, 15.692], [5.808, 5.193, 11.116], [4.727, 5.757, 12.173], [0.868, 6.426, 5.708], [7.618, 5.046, 9.232], [1.425, 3.586, 5.889], [3.498, 0.993, 8.231], [4.831, 1.484, 5.534], [4.603, 10.494, 7.601], [6.378, 0.419, 10.051], [6.742, 6.724, 6.517], [9.913, 8.779, 6.449], [4.023, 2.496, 7.833], [3.45, 0.738, 9.814], [1.213, 4.81, 11.223], [8.14, 7.261, 12.522], [8.759, 4.436, 11.631], [6.857, 8.356, 6.761], [3.436, 6.101, 11.261], [1.306, 7.282, 12.24], [9.833, 3.922, 9.262], [0.594, 3.69, 15.462], [1.055, 6.288, 7.327], [1.863, 6.287, 11.084], [8.951, 4.97, 10.118], [1.317, 7.613, 8.217], [8.706, 7.796, 11.12], [0.813, 2.128, 5.486], [9.922, 8.878, 11.302], [2.126, 0.716, 7.379], [4.066, 10.155, 12.319], [3.729, 7.821, 17.031], [6.137, 9.443, 5.765], [5.206, 2.03, 11.975], [1.539, 7.028, 9.691], [3.554, 9.946, 10.803], [2.313, 2.676, 12.555], [1.325, 2.169, 19.544], [5.452, 5.758, 6.888], [6.346, 1.877, 10.845], [3.242, 7.932, 6.096], [4.287, 6.706, 6.281], [4.703, 8.932, 10.219], [4.372, 2.923, 6.29], [5.309, 5.519, 8.494], [1.235, 3.21, 11.445], [9.35, 6.557, 10.255], [6.364, 9.052, 17.642], [9.559, 5.567, 19.307], [2.551, 3.355, 21.854], [4.302, 4.77, 22.34], [2.588, 3.803, 19.578], [2.534, 0.478, 19.577], [4.301, 10.017, 22.354], [6.056, 5.882, 22.06], [6.124, 5.77, 19.607], [9.55, 3.352, 21.858], [0.801, 4.767, 22.34], [0.578, 5.586, 15.916], [9.166, 9.318, 14.72], [2.551, 0.63, 22.058], [9.673, 9.106, 19.588], [4.3, 8.643, 23.825], [9.712, 2.202, 19.827], [7.797, 3.394, 23.813], [5.177, 8.981, 13.417], [4.422, 4.677, 13.34], [9.552, 2.101, 23.442], [2.551, 8.604, 21.87], [4.298, 3.398, 23.811], [0.802, 10.015, 22.354], [5.793, 6.234, 17.55], [3.479, 3.639, 17.471], [0.777, 10.149, 20.329], [0.925, 2.154, 14.344], [4.319, 10.142, 20.214], [7.803, 4.767, 22.343], [0.801, 6.202, 23.871], [7.845, 6.848, 18.983], [4.302, 0.958, 23.87], [6.048, 3.357, 21.856], [6.049, 8.605, 21.87], [3.853, 2.17, 19.868], [6.012, 4.044, 18.71], [0.802, 0.957, 23.872], [0.804, 3.396, 23.811], [2.68, 6.143, 15.612], [2.552, 7.348, 23.449], [3.285, 0.397, 17.659], [7.807, 6.201, 23.874], [9.551, 0.624, 22.062], [6.054, 0.63, 22.06], [0.269, 7.314, 19.72], [2.463, 8.86, 19.013], [4.207, 4.838, 20.305], [9.624, 3.692, 18.664], [9.553, 5.88, 22.056], [9.55, 8.601, 21.869], [4.301, 6.203, 23.869], [4.569, 8.97, 18.579], [7.8, 10.015, 22.356], [6.052, 2.105, 23.441], [9.058, 1.586, 13.806], [2.309, 7.191, 19.979], [9.608, 0.59, 18.676], [7.862, 4.893, 20.346], [2.552, 2.106, 23.439], [2.435, 5.749, 18.472], [2.55, 5.882, 22.055], [7.331, 6.804, 15.294], [0.675, 0.612, 15.544], [7.624, 0.237, 18.133], [7.802, 0.956, 23.875], [9.553, 7.348, 23.449], [0.802, 8.643, 23.825], [6.053, 7.35, 23.451], [0.915, 4.853, 20.276], [7.797, 8.642, 23.827], [2.895, 2.054, 14.942], [8.142, 0.309, 14.643], [4.264, 2.711, 13.547], [6.058, 3.028, 9.706], [6.7, 10.107, 13.924], [0.373, 9.548, 14.892], [4.264, 1.874, 16.694], [9.759, 6.039, 17.306], [1.248, 8.235, 15.736], [5.834, 2.441, 19.801], [10.173, 6.159, 14.38], [5.77, 1.279, 18.063], [8.961, 8.923, 17.669], [1.045, 9.722, 13.262], [7.674, 7.488, 17.092], [3.674, 8.672, 14.635], [3.974, 5.627, 17.191], [10.434, 2.801, 12.406], [8.104, 3.906, 13.883], [4.505, 7.322, 19.684], [8.314, 5.865, 13.839], [7.896, 9.708, 20.156], [7.684, 1.787, 19.795], [5.431, 2.322, 15.159], [7.873, 0.778, 16.274]]}, "structure_after_r2SCAN": {"cell_angstrom": [10.5, 10.5, 29.0], "elements": "O Si O O O O Si O O O Si O O O Si O O Si O Si O Si O O O Si O Si Si O Si Si O O O O Si O O O O O Si O O O O O Si Si Si Si O O O O O O O O Si O O Si Si Si O O Si O Si O O Hf O Hf Hf Hf Hf O Hf O Hf Hf O O Hf O Hf O Hf O Hf O O Hf O O O Hf O Hf O O O O O O O O O O Hf O O O O O O O O O O O Hf Hf Hf O Hf O O Hf O O O O Hf O Hf O Hf O O O Ge Sn O O Ge Sn O O Sn O O O O Sn O Sn O O O Sn O O O O", "tags": "010100001001101001000101011101000010001111011110110101011011111010010011112211221221121212112222111112212221122121222111122212211112121112222121111111111111111111111111", "positions_angstrom": [[2.121, 7.28, 5.125], [6.438, 9.363, 9.653], [10.264, 1.556, 7.86], [5.452, 6.82, 12.735], [2.691, 8.242, 7.614], [8.355, 8.876, 6.679], [4.831, 10.38, 6.008], [0.05, 10.174, 5.899], [8.018, 2.07, 11.233], [6.27, 8.581, 8.247], [0.687, 0.964, 6.636], [2.288, 9.372, 10.846], [1.316, 2.475, 9.892], [10.127, 7.461, 5.496], [1.119, 8.837, 11.846], [0.096, 8.623, 7.912], [5.405, 4.219, 6.274], [6.239, 4.652, 9.505], [1.073, 3.748, 7.464], [0.381, 2.865, 8.619], [3.674, 9.359, 5.43], [8.804, 2.752, 12.494], [3.021, 3.514, 5.602], [7.725, 8.686, 10.312], [0.8, 4.905, 5.141], [2.912, 7.562, 15.146], [5.857, 4.918, 11.035], [4.798, 5.47, 12.123], [0.868, 6.426, 5.708], [7.681, 5.273, 9.197], [1.425, 3.586, 5.889], [3.498, 0.993, 8.231], [4.831, 1.484, 5.534], [4.603, 10.494, 7.601], [6.588, 0.47, 9.687], [6.742, 6.724, 6.517], [9.913, 8.779, 6.449], [4.023, 2.496, 7.833], [3.559, 0.789, 9.81], [1.284, 4.786, 11.17], [8.263, 7.23, 12.287], [8.824, 4.515, 11.557], [6.857, 8.356, 6.761], [3.534, 5.98, 11.229], [1.467, 7.284, 12.208], [9.806, 3.892, 9.241], [0.766, 3.437, 15.191], [1.055, 6.288, 7.327], [1.975, 6.25, 11.052], [9.03, 5.054, 10.039], [1.317, 7.613, 8.217], [8.932, 7.83, 10.977], [0.813, 2.128, 5.486], [10.157, 8.891, 11.168], [2.126, 0.716, 7.379], [4.092, 10.493, 12.426], [3.874, 7.48, 16.43], [6.137, 9.443, 5.765], [5.413, 2.048, 11.553], [1.658, 7.028, 9.674], [3.704, 10.137, 10.91], [2.393, 2.492, 12.338], [1.354, 1.762, 18.958], [5.452, 5.758, 6.888], [6.585, 1.91, 10.488], [3.242, 7.932, 6.096], [4.287, 6.706, 6.281], [5.049, 9.099, 10.624], [4.372, 2.923, 6.29], [5.309, 5.519, 8.494], [1.303, 3.183, 11.362], [9.576, 6.594, 10.103], [6.439, 8.638, 17.123], [9.564, 5.173, 18.818], [2.568, 2.936, 21.299], [4.318, 4.35, 21.785], [2.604, 3.398, 18.97], [2.547, 0.064, 19.034], [4.318, 9.597, 21.798], [6.072, 5.462, 21.505], [6.114, 5.33, 19.044], [9.567, 2.932, 21.303], [0.818, 4.348, 21.785], [0.646, 5.343, 15.545], [9.275, 9.068, 14.34], [2.568, 0.21, 21.502], [9.724, 8.686, 19.083], [4.317, 8.223, 23.27], [9.757, 1.836, 19.283], [7.814, 2.975, 23.258], [5.272, 8.771, 12.927], [4.466, 4.316, 13.201], [9.569, 1.681, 22.887], [2.567, 8.184, 21.315], [4.314, 2.978, 23.256], [0.819, 9.596, 21.798], [5.833, 5.76, 17.008], [3.556, 3.274, 16.949], [0.825, 9.721, 19.789], [1.035, 1.86, 14.14], [4.331, 9.747, 19.686], [7.82, 4.348, 21.788], [0.817, 5.782, 23.316], [7.842, 6.468, 18.523], [4.318, 0.539, 23.315], [6.065, 2.938, 21.301], [6.065, 8.185, 21.315], [3.868, 1.776, 19.309], [6.012, 3.573, 18.217], [0.818, 0.538, 23.317], [0.821, 2.976, 23.256], [2.706, 5.884, 15.018], [2.568, 6.929, 22.894], [3.365, -0.066, 17.135], [7.823, 5.782, 23.318], [9.568, 0.205, 21.507], [6.07, 0.21, 21.504], [0.316, 6.902, 19.193], [2.504, 8.44, 18.446], [4.159, 4.491, 19.734], [9.661, 3.326, 18.113], [9.569, 5.46, 21.5], [9.566, 8.181, 21.314], [4.318, 5.783, 23.314], [4.62, 8.631, 18.018], [7.816, 9.595, 21.8], [6.068, 1.686, 22.886], [9.115, 1.296, 13.442], [2.382, 6.773, 19.41], [9.653, 0.19, 18.193], [7.87, 4.462, 19.798], [2.569, 1.686, 22.884], [2.396, 5.39, 17.792], [2.567, 5.462, 21.5], [7.387, 6.512, 14.833], [0.625, 0.434, 15.463], [7.679, -0.178, 17.68], [7.818, 0.537, 23.32], [9.57, 6.928, 22.894], [0.818, 8.223, 23.27], [6.07, 6.931, 22.896], [0.954, 4.44, 19.712], [7.813, 8.222, 23.272], [2.968, 1.67, 14.641], [8.205, 0.01, 14.262], [4.341, 2.276, 13.182], [6.365, 3.041, 9.327], [6.799, 9.808, 13.472], [0.425, 9.384, 14.754], [4.349, 1.479, 16.272], [9.7, 5.748, 16.831], [1.336, 7.991, 15.378], [5.861, 1.988, 19.322], [10.258, 5.824, 13.975], [5.786, 0.779, 17.635], [9.03, 8.551, 17.162], [1.162, 9.791, 13.158], [7.764, 7.081, 16.632], [3.678, 8.427, 14.058], [3.999, 5.275, 16.568], [10.506, 2.766, 12.294], [8.125, 3.648, 13.682], [4.531, 6.931, 19.082], [8.393, 5.612, 13.391], [7.921, 9.288, 19.624], [7.73, 1.386, 19.282], [5.527, 1.837, 14.73], [7.888, 0.499, 15.855]]}, "run_times": ["melt and quench of 2 cells with the learned potential PET-MAD, 64 runs (168 atoms): 3,478 to 8,667 s each on 4 vCPUs (AMD EPYC).", "r²SCAN relaxation, 128 runs (168 atoms): 98 to 833 s each on 16 vCPUs (AMD EPYC, Intel Xeon).", "HSE06 single point, 4 runs (168 atoms): 520 to 907 s each on 16 vCPUs (AMD EPYC, Intel Xeon)."]}